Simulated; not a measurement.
{"formula": "Ba2Au6Ga", "space_group": "P-3m1", "property": "plasma frequency and Fermi velocity", "method": {"name": "r²SCAN", "program": "The DFT code and BoltzTraP2 26.3.1", "known_error": "In our tests on 28 metals, its plasma frequencies missed the measured ones by 13% in the median and were mostly too high, most of all in the magnets Fe and FeSn, at 1.7 and 2.6 times the measured."}, "notes": ["BoltzTraP2 interpolated the bands from 858 irreducible k-points. The sums over the Fermi surface are at 300 K, without spin–orbit coupling. The plasma frequency is Drude's, unscreened. All electrons are taken to have one mean free path λ, which isn't calculated. Correlations that make electrons heavier are left out."], "values": {"plasma_frequency_eV": 4.38, "rms_fermi_velocity_1e5_m_per_s": 7.22, "resistivity_times_mean_free_path_1e-16_ohm_m2": 20.0, "lowest_plasma_frequency_eV": 3.91, "highest_plasma_frequency_eV": 4.6, "resistivity_times_mean_free_path_along_best_axis_1e-16_ohm_m2": 18.9, "resistivity_times_mean_free_path_along_worst_axis_1e-16_ohm_m2": 22.5}, "structure": {"cell": {"a": 6.402, "c": 5.947}, "sites": [["Ba", "2d", "1/3", "2/3", 0.1698], ["Au", "6i", 0.1764, 0.8236, 0.6845], ["Ga", "1a", 0, 0, 0]], "relaxed_in": "r²SCAN", "starting_structure": "a calculated one from the Alexandria database"}, "ground_state": {"method": "r²SCAN", "program": "dft", "energy_above_hull_meV_per_atom": 96, "magnetic_order": "none"}, "notes_on_the_results": {"notes": ["The plasma frequency is 4.60 eV in the ab plane and 3.91 along c, with a root mean square of 4.38. On their own k-mesh, these sums have 0.33 states per eV and atom at the Fermi level.", "The resistivity times λ is 18.9 × 10⁻¹⁶ Ω m² in the ab plane and 22.5 along c, with a harmonic mean of 20.0."]}, "run_times": {"this_property": ["r²SCAN single point with band energies (9 atoms, 252 k-points, bands at 62 k-points): 21 s on 4 vCPUs (AMD EPYC).", "r²SCAN single point with band energies, 6 runs (9 atoms, 252 k-points): from 13 s (bands at 124 k-points) to 23 s (bands at 320 k-points) on 16 vCPUs (AMD EPYC), summing to 1.9 min.", "BoltzTraP2, band interpolation and Boltzmann transport, 4 runs (9 atoms, 5 bands): from 8 s (62 irreducible k-points) to 11 s (858 irreducible k-points) on 4 vCPUs (Intel Xeon), summing to 35 s.", "Together these used 35 vCPU-minutes."]}}